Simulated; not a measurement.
{"formula": "Na2HPO4", "space_group": "P2_1", "property": "Bader charges", "method": {"name": "r²SCAN, with Bader's analysis of the density", "program": "our DFT code", "known_error": "In our tests on over 100 crystals, our DFT code's and VASP's mean charges of an element differed by 0.01 e in the median, and by about 0.3 e at most, in perchlorates, where our DFT code's match a calculation with all the electrons."}, "notes": ["Sites are numbered by element in the order of the structure's list, and are given only where an element's atoms differ by 0.05 e or more.", "A Bader charge is not an oxidation state: in a salt it's usually smaller, and in an alloy it also counts how the atoms share the space.", "Our own script averages the atoms' charges, and gives any maximum of the density on a bond between two like atoms of a non-metal or metalloid to those atoms.", "The remaining notes are on the crystal's structure and ground state.", "The gap in r²SCAN is typically 20 to 30% too narrow, by our tests."], "structure": {"cell": {"a": 5.407, "b": 6.828, "c": 5.448, "beta": 116.16}, "sites": [["Na", "2a", 0.0026, 0, 0.4919], ["Na", "2a", 0.3893, 0.2496, 0.2799], ["H", "2a", 0.0383, 0.5204, 0.0364], ["P", "2a", 0.3381, 0.7616, 0.1175], ["O", "2a", 0.2141, 0.9379, 0.2012], ["O", "2a", 0.214, 0.5689, 0.1985], ["O", "2a", 0.2378, 0.7542, 0.8096], ["O", "2a", 0.3531, 0.2506, 0.7106]], "relaxed_in": "r²SCAN", "starting_structure": "a calculated one from the Alexandria database"}, "values": {"mean_charges_e": {"Na": 0.89, "H": 0.65, "P": 3.85, "O": -1.57}, "charges_of_unlike_sites_e": {"O1": -1.58, "O2": -1.5, "O3": -1.61, "O4": -1.6}, "mean_basin_volumes_Å3": {"Na": 8.5, "H": 1.3, "P": 2.9, "O": 17.3}}, "ground_state": {"method": "r²SCAN", "program": "our DFT code", "energy_above_hull_meV_per_atom": 0, "magnetic_order": "none"}, "run_times": {"this_property": ["Our DFT code, r²SCAN single point with Bader charges (16 atoms, 240 k-points): 19 s on 16 vCPUs (Intel Xeon)."]}}